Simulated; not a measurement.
{"formula": "Sc4IrZn", "space_group": "F-43m", "property": "orbital make-up of the electronic states", "method": {"name": "r²SCAN, with Löwdin's projections of the states", "program": "our DFT code", "known_error": "In our tests on 61 crystals, our DFT code and VASP agreed within 0.05 eV on a centre and 1 point on a share nine times in ten, but another choice of orbitals often changes a share by 10 to 60% of itself, and typically moves a centre by 0.1 eV, or by 0.3 for an early metal's d and 0.7 for a metal's p."}, "notes": ["Our DFT code projects the states on free atoms' orbitals, made orthogonal by Löwdin's method, and our own script averages over energy, so counts and shares are approximate.", "A shell's centre is the mean energy of the middle 80% of its filled states, over all its element's atoms, and its marks are the means around their 10% and 90% points. Its count includes its share of the bonds, so a formally empty shell has one too.", "In our tests against measurement (in arXiv:1505.05245 and arXiv:2007.11150), r²SCAN put the d states of Zn and Cd 1.6 to 3.2 eV too high.", "Energies are from the Fermi level, and states are counted down to −12 eV, or −17 for Sc 3d and Zn 3d. A shell may have gaps between its marks, so its centre is a mean and needn't be a level. Weight in a distant band can pull a mark far out, and the centre too.", "Densities of states are of both spins, and are converged to about 5%, except beside narrow peaks and in dips. Those at the Fermi level are averaged over about 0.1 eV, so beside a steep edge they take in its tail.", "The rest of the states lies in shells that aren't named, such as most elements' outer s, or in no orbital, as between the atoms. Most metals' empty p shells aren't projected on, so their neighbours' counts and shares take in part of that weight.", "The d shell of Sc is wide enough to take in part of the neighbours' states, so its weight in the filled states and at the Fermi level can be too high.", "These states are calculated without spin–orbit coupling, which would split Ir 5d."], "structure": {"cell": {"a": 12.506}, "sites": [["Sc", "16e", 0.1085, 0.1085, 0.1085], ["Sc", "24f", 0.3127, 0, 0], ["Sc", "24g", 0.5573, 0.25, 0.25], ["Ir", "16e", 0.8946, 0.8946, 0.8946], ["Zn", "16e", 0.3293, 0.3293, 0.3293]], "relaxed_in": "r²SCAN", "starting_structure": "a guess, made by putting other elements into a known structure and scaling its cell"}, "values": {"filled_shells": {"Sc 3d": {"electrons_per_atom": 1.9, "centre_eV": -1.53, "lower_mark_eV": -3.8, "upper_mark_eV": -0.2}, "Ir 5d": {"electrons_per_atom": 8.2, "centre_eV": -3.05, "lower_mark_eV": -3.8, "upper_mark_eV": -2.0}, "Zn 3d": {"electrons_per_atom": 9.9, "centre_eV": -7.05, "lower_mark_eV": -7.3, "upper_mark_eV": -6.8}}, "states_at_the_fermi_level_per_eV_per_atom": 0.89, "mean_states_per_eV_per_atom_in_ranges_from_the_fermi_level": {"−1.5 to 0 eV": 0.67, "−0.3 to 0 eV": 0.81, "0 to 0.3 eV": 1.04, "0 to 1.5 eV": 0.93}, "shares_at_the_fermi_level_percent": {"Sc 3d": 77, "Ir 5d": 2, "the rest": 20}, "states_at_the_fermi_level_per_eV_per_atom_of_its_element": {"Sc 3d": 1.03, "Ir 5d": 0.13, "Zn 3d": 0.016}}, "ground_state": {"method": "r²SCAN", "program": "our DFT code", "energy_above_hull_meV_per_atom": 54, "magnetic_order": "none"}, "notes_on_the_results": {"notes": ["Within 1.5 eV of the Fermi level the density of states, per eV and atom and averaged over about 0.1 eV, is highest (1.97) at the upper end of that range. Within 1.5 eV of the Fermi level it is lowest (0.24) at +1.25 eV."]}, "run_times": {"this_property": ["Our DFT code, r²SCAN single point with density of states (24 atoms, 5×5×5 k-mesh, 9×9×9 k-mesh for the density of states): 76 s on 16 vCPUs (Intel Xeon)."]}}